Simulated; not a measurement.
{"formula": "BaPtF", "space_group": "R-3m", "property": "spin–orbit splittings at the band edges", "method": {"name": "r²SCAN with spin–orbit coupling", "program": "dft", "known_error": "In our tests on 11 semiconductors with no atom heavier than tellurium, r²SCAN's split-off energies were typically 5% under the measured ones (in Carrier and Wei, arXiv:cond-mat/0403409), while its gaps are usually too narrow, and its spin splittings have had only one test against measurement (Sakano et al., arXiv:1205.3005)."}, "notes": ["The bands, and so the gap, were made self-consistent with spin–orbit coupling, with no atom moved.", "The crystal has an inversion, which with time reversal keeps every level twofold, so no band's spins are split.", "Coordinates of k are in the reciprocal axes of the conventional cell."], "caution": "The crystal's structure or ground state is in some doubt; see the notes after the results.", "structure": {"cell": {"a": 4.382, "c": 25.036}, "sites": [["Ba", "6c", 0, 0, 0.0934], ["Pt", "6c", 0, 0, 0.3346], ["F", "6c", 0, 0, 0.2007]], "relaxed_in": "r²SCAN", "starting_structure": "a calculated one from the Alexandria database"}, "values": {"r²SCAN_gap_without_the_coupling_eV": 0.54, "r²SCAN_gap_with_the_coupling_eV": 0.49, "valence_top_at": "near k = (0.33, 0.33, 0.5)", "conduction_bottom_at": "zone-boundary point k = (0, 0, 1.5)", "valence_spin_splitting_meV": 0, "valence_spin_splitting_coefficient_α_eV_Å": 0, "conduction_spin_splitting_meV": 0, "conduction_spin_splitting_coefficient_α_eV_Å": 0}, "ground_state": {"method": "r²SCAN", "program": "dft", "energy_above_hull_meV_per_atom": 66, "magnetic_order": "none"}, "notes_on_the_results": {"notes": ["Without the coupling, neither edge is a threefold level that lies clear of the other bands, so no split-off energy is given.", "The remaining notes are on the crystal's structure and ground state.", "In our tests on compounds of Rh, Ir, Pd, Pt or Au with oxygen or a halogen, so narrow a gap in r²SCAN was typically 45 to 65% narrower than HSE06's, which may itself be too wide."]}, "run_times": {"this_property": ["r²SCAN+SOC single point with band energies (6 atoms, 108 k-points, with a search for the band edges over many further k-points): 7 s on 16 vCPUs (AMD EPYC)."]}}